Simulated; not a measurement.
{"formula": "C6N2Se2S2Cl2", "space_group": "P2_1/c", "property": "spin–orbit splittings at the band edges", "method": {"name": "r²SCAN with spin–orbit coupling", "program": "dft", "known_error": "In our tests on 11 semiconductors with no atom heavier than tellurium, r²SCAN's split-off energies were typically 5% under the measured ones (in Carrier and Wei, arXiv:cond-mat/0403409), while its gaps are usually too narrow, and its spin splittings have had only one test against measurement (Sakano et al., arXiv:1205.3005)."}, "notes": ["The bands, and so the gap, were made self-consistent with spin–orbit coupling, with no atom moved.", "The crystal has an inversion, which with time reversal keeps every level twofold, so no band's spins are split.", "Coordinates of k are in the reciprocal axes of the conventional cell."], "caution": "The crystal's structure or ground state is in some doubt; see the notes after the results.", "structure": {"cell": {"a": 7.311, "b": 3.926, "c": 17.3, "beta": 113.48}, "sites": [["C", "4e", 0.0186, 0.0674, 0.4238], ["C", "4e", 0.1464, 0.1037, 0.5777], ["C", "4e", 0.1738, 0.1777, 0.5008], ["N", "4e", 0.3329, 0.1627, 0.0021], ["Se", "4e", 0.481, 0.5432, 0.3962], ["S", "4e", 0.3307, 0.2499, 0.1701], ["Cl", "4e", 0.0389, 0.1537, 0.3302]], "relaxed_in": "r²SCAN+rVV10", "starting_structure": "a measured one from the Crystallography Open Database"}, "values": {"r²SCAN_gap_without_the_coupling_eV": 0.74, "r²SCAN_gap_with_the_coupling_eV": 0.73, "valence_top_at": "near k = (0.35, 0.29, −0.65)", "conduction_bottom_at": "Γ", "valence_spin_splitting_meV": 0, "valence_spin_splitting_coefficient_α_eV_Å": 0, "conduction_spin_splitting_meV": 0, "conduction_spin_splitting_coefficient_α_eV_Å": 0}, "ground_state": {"method": "r²SCAN+rVV10", "program": "dft", "energy_above_hull_meV_per_atom": 294, "magnetic_order": "none"}, "notes_on_the_results": {"notes": ["Without the coupling, neither edge is a threefold level that lies clear of the other bands, so no split-off energy is given.", "The remaining notes are on the crystal's structure and ground state.", "In our tests on crystals of molecules, so narrow a gap in r²SCAN+rVV10 was typically 25 to 40% narrower than HSE06's, which may itself be too narrow."]}, "run_times": {"this_property": ["r²SCAN single point (28 atoms, 24 k-points): 16 s on 4 vCPUs (Intel Xeon).", "r²SCAN single point (28 atoms, 96 k-points): 19 s on 16 vCPUs (Intel Xeon).", "r²SCAN single point with band energies, 3 runs (28 atoms, 48 k-points): from 14 s (bands at 97 k-points) to 42 s (bands at 46 k-points) on 16 vCPUs, summing to 77 s.", "r²SCAN+SOC single point with band energies (28 atoms, 36 k-points, with a search for the band edges over many further k-points): 21 s on 16 vCPUs (Intel Xeon).", "Together these used 32 vCPU-minutes."]}}